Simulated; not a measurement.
{"formula": "Bi2CuO4", "space_group": "P4/ncc", "property": "electric field gradients and quadrupole couplings", "method": {"name": "r²SCAN", "program": "dft", "known_error": "In our tests on 74 crystals, none a known magnet or with a U, 83 quadrupole couplings lay typically 10% from the measured ones, but small ones can be far off, and in four salts with nearly degenerate d orbitals Fe's Mössbauer splittings were mostly 1.6 to 3 times too large."}, "notes": ["The gradients are for atoms at rest. Vzz is the tensor's principal value of largest size. A coupling is the size of eQVzz/h, for the isotope's tabulated quadrupole moment Q (Stone, IAEA, INDC(NDS)-0833, 2021, and for Bi arXiv:2503.19488). The gradients are calculated with harder PAW data than usual, which can change the gradients at elements other than Bi by about a tenth.", "Spin–orbit coupling is left out, which can move the gradients at and beside Bi. In our tests it moved some heavy elements' by next to nothing, and Bi's in Bi₂Se₃ by over half.", "The gradients are those of the magnetic state, whose order, uneven filling of the orbitals or slight distortion can give a site a gradient or an asymmetry that the structure's symmetry forbids. Where it makes a site's atoms differ, the largest is given. An NQR line leaves out the hyperfine field of that order, which would split it.", "The remaining notes are on the crystal's structure and ground state.", "r²SCAN can choose the wrong magnetic order, or give one to a crystal that really has none."], "caution": "The crystal's structure or ground state is in some doubt; see the notes after the results.", "values": {"sites": {"Bi": {"Vzz_1e21_V_per_m2": -57.1, "asymmetry": 0.42, "Vzz_axis": "at right angles to c", "isotope": "209Bi", "quadrupole_coupling_size_MHz": 583, "highest_NQR_line_MHz": 95.7}, "Cu": {"Vzz_1e21_V_per_m2": -2.72, "asymmetry": 0.0, "isotope": "63Cu", "quadrupole_coupling_size_MHz": 14.5, "highest_NQR_line_MHz": 7.24}, "O": {"Vzz_1e21_V_per_m2": -5.18, "asymmetry": 0.45, "isotope": "17O", "quadrupole_coupling_size_MHz": 3.21, "highest_NQR_line_MHz": 0.927}}}, "structure": {"origin_choice": 2, "cell": {"a": 8.497, "c": 5.849}, "sites": [["Bi", "8f", 0.0815, 0.9185, 0.25], ["Cu", "4c", 0.25, 0.25, 0.0772], ["O", "16g", 0.0488, 0.1439, 0.0895]], "relaxed_in": "r²SCAN", "starting_structure": "a measured one from the Crystallography Open Database"}, "ground_state": {"method": "r²SCAN", "program": "dft", "energy_above_hull_meV_per_atom": 0, "magnetic_order": "antiferromagnetic"}, "notes_on_the_results": {"notes": ["By Löwdin's projections, Bi's p orbital along the axis of Vzz holds 0.72 electrons, and the two across it 0.53 each on average. These counts move charge from anions to cations, so they compare only between sites with like neighbours, and to about 0.03 electron. So small an imbalance says little about the gradient.", "The remaining notes are on the crystal's structure and ground state.", "Without a U, the gap in r²SCAN of a compound with moments on an open d shell can be several times too narrow."]}, "run_times": {"this_property": ["r²SCAN single point with electric field gradients (28 atoms, 90 k-points, spin-polarised, 800 eV cutoff): 75 s on 16 vCPUs (AMD EPYC).", "r²SCAN single point (28 atoms, 90 k-points, spin-polarised): 68 s on 16 vCPUs (Intel Xeon).", "Together these used 38 vCPU-minutes."]}}